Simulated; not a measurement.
{"formula": "C16H26Cu2N4O12", "space_group": "P-1", "property": "effective masses", "method": {"name": "r²SCAN+rVV10 without spin–orbit coupling or phonons, as the bare bands' conductivity masses, averaged over each edge's carriers at 300 K", "program": "The DFT code and BoltzTraP2 26.3.1", "known_error": "We have no test on magnets or on bands as narrow as its electrons' and holes', whose masses depend strongly on the functional, and whose real carriers often hop as small polarons."}, "notes": ["A carrier's mass is the harmonic mean over directions.", "The distance to the next band is the least at one k-point, among the states within 0.1 eV of the edge.", "The moments are held in their order, which a real crystal may have lost at 300 K. Another order, even of nearly the same energy, can halve or double a heavy mass.", "Values are capped at 50 mₑ. A heavier mass is only rough, and the interpolation's noise can make it far too light.", "Coordinates of k are in the reciprocal axes of the conventional cell.", "The remaining notes are on the crystal's structure and ground state.", "r²SCAN binds monovalent Cu in oxides too weakly against divalent Cu and the metal, by about 0.1 eV for each Cu atom in our test against measurement. So it makes Cu₂O unstable against CuO and Cu, though the real one is stable.", "Without a U, the gap in r²SCAN+rVV10 of a compound with moments on an open d shell can be several times too narrow.", "r²SCAN+rVV10 can choose the wrong magnetic order, or give one to a crystal that really has none."], "caution": "Some of these results are doubtful; see the notes after them.", "values": {"electron_mass_mₑ": "over 50", "electron_masses_by_direction_mₑ": {"at 8° from a": "over 50", "at 12° from the normal to the ac plane": "over 50", "normal to the ab plane": "over 50"}, "electron_density_of_states_mass_mₑ": 21, "effective_density_of_conduction_states_at_300_K_per_cm3": 2.3e+21, "conduction_bottom_at": "zone-boundary point k = (0.5, 0.5, 0.5)", "distance_to_the_next_conduction_band_of_its_spin_eV": 0.45, "hole_mass_mₑ": "over 50", "hole_masses_by_direction_mₑ": {"at 4° from [101]": 34, "at 14° from the normal to the ac plane": "over 50", "at 27° from [10−1]": "over 50"}, "hole_density_of_states_mass_mₑ": 18, "effective_density_of_valence_states_at_300_K_per_cm3": 2e+21, "valence_top_at": "zone-boundary point k = (0.5, 0.5, 0)", "distance_to_the_next_valence_band_of_its_spin_eV": 0.58}, "structure": {"cell": {"a": 7.106, "b": 7.856, "c": 10.83, "alpha": 77.81, "beta": 81.44, "gamma": 64.7}, "sites": [["N", "2i", 0.1314, 0.0824, 0.3478], ["N", "2i", 0.2423, 1.0107, 0.2463], ["H", "2i", 0.0141, 0.5811, 0.8502], ["H", "2i", 0.0254, 0.505, 0.7036], ["H", "2i", 0.1273, 0.1414, 0.5211], ["H", "2i", 0.1762, 0.6547, 0.3335], ["H", "2i", 0.253, 0.4298, 0.7861], ["H", "2i", 0.2551, 0.7346, 0.6711], ["H", "2i", 0.2895, 0.6613, 0.5422], ["H", "2i", 0.271, 0.1346, 0.6706], ["H", "2i", 0.3214, 0.3871, 0.071], ["H", "2i", 0.3763, 0.4934, 0.3935], ["H", "2i", 0.4017, 0.3192, 0.2295], ["H", "2i", 0.4525, 0.5024, 0.1284], ["H", "2i", 0.4751, 0.1161, 0.8462], ["Cu", "2i", 0.0829, 1.0101, 0.0927], ["C", "2i", 0.052, 0.2932, 0.8708], ["C", "2i", 0.0863, 0.463, 0.7968], ["C", "2i", 0.2305, 0.0788, 0.4432], ["C", "2i", 0.3511, 0.775, 0.9125], ["C", "2i", 0.4493, 0.9358, 0.2412], ["C", "2i", 0.4489, 1.0011, 0.4455], ["C", "2i", 0.4414, 0.3672, 0.1312], ["C", "2i", 0.4395, 0.0731, 0.6608], ["O", "2i", 0.0327, 0.7831, 0.1828], ["O", "2i", 0.1122, 0.2339, 0.9818], ["O", "2i", 0.1976, 0.8223, 0.847], ["O", "2i", 0.2332, 0.5825, 0.4138], ["O", "2i", 0.3423, 0.8372, 0.0127], ["O", "2i", 0.3613, 0.6736, 0.6082]], "relaxed_in": "r²SCAN+rVV10", "starting_structure": "a measured one from the Crystallography Open Database"}, "ground_state": {"method": "r²SCAN+rVV10", "program": "dft", "energy_above_hull_meV_per_atom": 198, "magnetic_order": "antiferromagnetic"}, "notes_on_the_results": {"notes": ["The conduction band comes within 0.02 eV of its bottom at the zone-boundary point k = (0.5, 0.5, 0) too.", "Electrons, whose edge lies at the zone-boundary point k = (0.5, 0.5, 0.5): 80 mₑ at 8° from a, 280 at 12° from the normal to the ac plane and 3600 normal to the ab plane, with a harmonic mean of 180. Their band comes within 0.02 eV of that edge at the zone-boundary point k = (0.5, 0.5, 0), where the gap counts as direct. Their density-of-states mass, with all bands and valleys, is 20.6 mₑ. At the edge's own wavevector, the next band of its spin lies 0.46 eV higher. Among the states within 0.1 eV of the edge, that vertical distance falls to about 0.45 eV.", "Holes, whose edge lies at the zone-boundary point k = (0.5, 0.5, 0): 33.6 mₑ at 4° from [101], 250 at 14° from the normal to the ac plane and 2400 at 27° from [10−1], with a harmonic mean of 88. Their density-of-states mass, with all bands and valleys, is 18.5 mₑ. At the edge's own wavevector, the next band of its spin lies 0.66 eV lower. Among the states within 0.1 eV of the edge, that vertical distance falls to about 0.58 eV.", "The gap of these bands, 1.30 eV, is well under HSE06's, 3.58, but HSE06 can overstate the gaps of such compounds, so either may be the nearer.", "The remaining notes are on the crystal's structure and ground state.", "Its volume ends 8% smaller than in the measured structure from which it began. The calculation leaves out thermal and zero-point expansion."]}, "run_times": {"this_property": ["r²SCAN+rVV10 single point with band energies, 5 runs (60 atoms, 90 k-points, spin-polarised): from 87 s (bands at 1 k-point) to 9.1 min (bands at 320 k-points) on 16 vCPUs (AMD EPYC), summing to 20 min.", "BoltzTraP2, band interpolation and Boltzmann transport (60 atoms, 6 bands, 62 irreducible k-points): 3 s on 4 vCPUs (AMD EPYC).", "Together these used 5.4 vCPU-hours."]}}